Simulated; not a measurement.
{"formula": "Ag2GaBS4", "space_group": "I-4", "property": "refractive index and optical absorption", "method": {"name": "r²SCAN by independent particles, moved to HSE06's gap, without excitons, local fields, phonons or spin–orbit coupling", "program": "dft", "known_error": "In our tests on 54 crystals with direct gaps over 1.2 eV, it missed the refractive index measured below the gap by 3% on average, while Abbe numbers were about a quarter too high, and absorption near the edge was often only half the measured."}, "notes": ["The onsets share the error of HSE06's gap. In our tests on 80 compounds of Cu or Ag, HSE06 missed the measured gap by 0.35 eV on average, and was usually too narrow.", "The remaining notes are on the crystal's structure and ground state.", "r²SCAN puts Cu's and Ag's filled d levels too high, so such a compound's gap is typically 0.6 to 1.1 eV too narrow, and can close."], "structure": {"cell": {"a": 5.612, "c": 9.538}, "sites": [["Ag", "2a", 0, 0, 0], ["Ag", "2c", 0, 0.5, 0.25], ["Ga", "2b", 0, 0, 0.5], ["B", "2d", 0, 0.5, 0.75], ["S", "8g", 0.1852, 0.2802, 0.637]], "relaxed_in": "r²SCAN", "starting_structure": "a calculated one from the Alexandria database"}, "values": {"refractive_index_at_long_wavelengths": 2.51, "electronic_permittivity": 6.31, "refractive_index_at_589_nm": 2.65, "refractive_index_at_589_nm_by_polarisation": {"across c": 2.68, "along c": 2.61}, "birefringence_at_long_wavelengths": 0.068, "birefringence_at_589_nm": 0.071, "abbe_number": 13, "onset_of_direct_absorption_at_1_per_μm_eV": 3.1, "onset_above_band_gap_eV": 0.28, "onset_of_direct_absorption_at_10_per_μm_eV": 3.79, "direct_absorption_at_589_nm_per_μm": 0, "efficiency_of_an_ideal_solar_cell_0.5_μm_thick_by_direct_absorption_percent": 3.6}, "ground_state": {"method": "r²SCAN", "program": "dft", "energy_above_hull_meV_per_atom": 20, "magnetic_order": "none"}, "notes_on_the_results": {"notes": ["Every transition is moved up by 0.68 eV, which makes the least direct gap 2.95 eV, as in HSE06. The band gap in HSE06 is 2.82 eV, and without phonons nothing is absorbed between the two.", "The transition across r²SCAN's least direct gap, at Γ, is allowed: its Kane energy 2|p|²/m is 2.4 eV, as a mean over polarisations (0.00 across c and 7.2 along c).", "Some polarisation reaches 1 per μm at 2.97 eV, and at 3.24 eV all of them do, a spread of 0.28 eV. By axis, it is first reached at 3.24 eV across c and 2.97 eV along c.", "Up to 10 eV, the mean ε₂, smoothed, has peaks of 6.5 at 4.3 eV, 7.5 at 5.0 eV, 8.7 at 6.3 eV and 8.9 at 7.7 eV.", "Sunlight (AM1.5G) offers 2.9 mA/cm² above the band gap of 2.82 eV, of which a film 500 nm thick on a mirror, with no reflection at its front, absorbs 1.6. With only the radiative loss of a perfect absorber with that gap, a film's efficiency would be 3.6%."]}, "run_times": {"this_property": ["HSE06 single point with band energies (8 atoms, 4×4×4 k-mesh, bands at 1 k-point): 17 s on 16 vCPUs (AMD EPYC).", "r²SCAN single point with independent-particle optics, 2 runs (8 atoms, 5×5×5 k-mesh): 10 s (1 k-point for the optics, 14 empty bands) and 74 s (30 empty bands) on 4 vCPUs (AMD EPYC).", "Together these used 10 vCPU-minutes."]}}